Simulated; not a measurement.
{"formula": "CrMnRuGe", "space_group": "F-43m", "property": "optical response and colour of a metal", "method": {"name": "r²SCAN", "program": "dft", "known_error": "In our tests on 21 metals, its reflectance near 633 nm missed the measured one by 4 percentage points in the median, but by 19 to 28 in copper, TiN and AuAl₂, and in an earlier test by 38 in VN."}, "notes": ["The spectrum is that of independent particles, without local fields or spin–orbit coupling. The free electrons' damping isn't calculated, but taken as 0.1 eV. The transitions between bands are smeared by 0.1 eV, and their lifetimes, which would smooth peaks and dips, are left out.", "A reflectance is a flat surface's at normal incidence, and the colour is that of its mirror reflection in daylight. They and ε are means over polarisations. The film is free-standing and has that mean ε, and the sunlight is AM1.5G. The sphere is far smaller than the wavelength, and a value for a range is a mean over photon energy. The dip is the lowest clear local minimum from 390 to 750 nm, and its place is only rough.", "These are the figures of the magnetic order that is given, and can change much with that order. The plasma energy and colour can be far off if the moments are false.", "The lowest plasmon is taken as the first energy at which ε₁ rises through zero with an ε₂ under 2, or under 5 if that zero is sharp. The strongest peak of energy loss can lie far higher. Over 8 eV ε₁ often grazes zero, so the plasmon can be many eV wide, and another zero could have counted. Its energy hasn't been tested against measurement.", "The remaining notes are on the crystal's structure and ground state.", "r²SCAN can give a metal moments that are too large, or that the real one lacks, and can choose the wrong order."], "values": {"unscreened_plasma_energy_of_free_electrons_eV": 3.77, "lowest_plasmon_eV": 19.23, "interband_onset_eV": null, "reflectance_percent": {"450 nm": 45, "550 nm": 48, "633 nm": 48, "650 nm": 48}, "permittivity_at_633_nm": {"ε1": 13, "ε2": 19}, "dip_in_reflectance": {"wavelength_nm": 460, "reflectance_percent": 44}, "interband_ε2": {"0.5 eV": 24, "0.75 eV": 8.9, "1 eV": 7.7, "1.25 eV": 9.6, "1.5 eV": 18, "2 eV": 19, "3 eV": 20, "5 eV": 11}, "colour_CIELAB": {"L*": 75, "a*": -1, "b*": 3, "C*": 3}, "sunlight_absorbed_by_an_opaque_piece_percent": 52, "daylight_through_a_10_nm_film_percent": 22, "absorption_of_a_small_sphere_in_water_um2_per_um3": {"400 to 700 nm": 8.7, "700 to 1350 nm": 3.8}, "mean_interband_ε2_from_800_to_2500_nm": 12}, "structure": {"cell": {"a": 5.999}, "sites": [["Cr", "4a", 0, 0, 0], ["Mn", "4c", 0.25, 0.25, 0.25], ["Ru", "4b", 0.5, 0.5, 0.5], ["Ge", "4d", 0.75, 0.75, 0.75]], "relaxed_in": "r²SCAN", "starting_structure": "a calculated one from the Open Quantum Materials Database"}, "ground_state": {"method": "r²SCAN", "program": "dft", "energy_above_hull_meV_per_atom": 0, "magnetic_order": "ferrimagnetic"}, "notes_on_the_results": {"notes": ["The mean ε₁ first rises through zero at 0.86 eV, but with an ε₂ of 9.6 that is too damped to count as a plasmon. The lowest zero that is sharp, or has little loss, is the plasmon at 19.23 eV.", "Up to 8 eV, the mean ε₂ of the transitions between bands has local peaks of 20 at 1.7 eV and 27 at 3.2 eV. It is already over 1 at 0.3 eV, the lowest energy that is looked at, so no onset is given. A clear window, in which it stays under 1 just above the plasmon, is looked for only where the plasmon lies under 5 eV.", "Between 0.5 and 5 eV, a small sphere of it in water absorbs with its most prominent peak at 0.83 eV, where its cross-section for each volume is 8.8 μm² per μm³ and ε is −2.0 + 9.9i. By 5 eV that cross-section has risen further, to 48. The sphere's plasmon needs ε₁ near −3.5 and a small ε₂."]}, "run_times": {"this_property": ["r²SCAN single point with independent-particle optics (4 atoms, 16×16×16 k-mesh, 64 bands, k·p interpolation between the k-points, spin-polarised): 92 s on 4 vCPUs (AMD EPYC)."]}}